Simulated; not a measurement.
{"formula": "FeO", "space_group": "C2/m", "property": "thermal expansion", "method": {"name": "harmonic phonons by finite displacements in r²SCAN+U", "program": "Our DFT code for the forces and phonopy 4.13 for the interpolation, with our own scripts for the force constants and sums", "known_error": "In our tests of r²SCAN, 11 of 136 crystals with a measured structure had an imaginary mode, and in 7 crystals whose lowest mode was at 20i to 73i cm⁻¹, VASP's lay within 9 cm⁻¹ of it."}, "notes": ["Wavevectors q are in the reciprocal axes of the conventional cell.", "The remaining notes are on the crystal's structure and ground state.", "The crystal's structure is within 0.1 Å of space group Immm.", "A real form can lie above another if it is made at high pressure or temperature. DFT can also misrank two forms, as r²SCAN puts rutile above anatase, and hcp Co above bcc.", "In our tests on oxides, the gap in r²SCAN with a U missed measured ones by 0.5 eV on average, and was about as often too wide as too narrow.", "r²SCAN+U can choose the wrong magnetic order, or give one to a crystal that really has none.", "With a U, an order of the d orbitals can distort a crystal far more than it really does."], "caution": "Some of these results are doubtful; see the notes after them.", "structure": {"cell": {"a": 5.33, "b": 3.096, "c": 2.956, "beta": 123.14}, "sites": [["Fe", "2a", 0, 0, 0], ["O", "2d", 0, 0.5, 0.5]], "relaxed_in": "r²SCAN+U (U = 2.5 eV on Fe)", "starting_structure": "a measured one from the Crystallography Open Database"}, "values": {"mean_linear_expansion_at_300_K_1e-6_per_K": null}, "ground_state": {"method": "r²SCAN+U", "program": "our DFT code", "energy_above_hull_meV_per_atom": 31, "magnetic_order": "antiferromagnetic", "kind_of_order_is_decided_in_this_method": false}, "notes_on_the_results": {"notes": ["No expansion was calculated, since the quasi-harmonic approximation needs every phonon to be real.", "There are imaginary modes at 6 of the 14 wavevectors that were calculated. The lowest calculated mode is 764i cm⁻¹ at q = (1, 0, 1/2). It has 100% of its kinetic energy on O, and moves the atoms mostly along b. O moves furthest. So the crystal, as calculated, would distort at 0 K.", "With a Hubbard U, so large an imaginary mode probably means that the electrons' calculated state is itself unstable, or nearly so, to an order of charges or orbitals that its cell or symmetry leaves out. It then doesn't show that the real crystal distorts. So none of its frequencies counts as a value.", "Its d or f orbitals are ordered, and how its modes split depends on which of their states the search found.", "The remaining notes are on the crystal's structure and ground state.", "The crystal's relaxation began in space group R-3m with 2 atoms in the primitive cell, and didn't keep that symmetry.", "Another structure of this formula, one from the Materials Project in space group C2/c, lies 14 meV per atom below the crystal.", "The lowest calculated mixture of competing phases rests on the fitted energy of Fe, with which that metal's compounds are usually off by 0.1 eV for each of its atoms, and seldom by over 0.3. Alloys and other metal-rich compounds of Fe are left out in r²SCAN+U, and one of them might lower the mixture.", "The magnetic order is undecided, since a last start reached a state below the one that is given, and no other orders were tried there.", "The magnetic order is in doubt, since the runs that ranked the orders may have filled the orbitals differently.", "Relaxed from bonds that are long and short in turn from ion to ion, which the starting structure's symmetry forbids, the crystal reaches a state with opposed spins that lies 23 meV per Fe below the state that is given, with a gap of about 1.6 eV. That shifts atoms by up to 0.15 Å, and the gain includes any tilts or other moves that come with it. So it would distort, and the values are the undistorted crystal's."]}, "run_times": {"this_property": ["Our DFT code, r²SCAN+U single point, 11 runs (4 atoms, 576 k-points, spin-polarised): 12 to 32 s each on 4 vCPUs (AMD EPYC), summing to 3.6 min.", "Our DFT code, r²SCAN+U single point, 35 runs (spin-polarised): from 6 s (8 atoms, 288 k-points) to 59 s (16 atoms, 144 k-points) on 16 vCPUs (AMD EPYC), summing to 13 min.", "Our DFT code, PBEsol+U single point, 5 runs (4 atoms, spin-polarised): from 5 s (147 k-points, light settings) to 12 s (1,008 k-points) on 4 vCPUs (AMD EPYC), summing to 34 s.", "Our DFT code, PBEsol+U search for the lowest filling of the orbitals, 2 runs (4 atoms, 64 k-points, spin-polarised, light settings): 2 to 6 s each on 4 vCPUs (AMD EPYC).", "Our DFT code, PBEsol+U relaxation (4 atoms, 256 k-points, spin-polarised, 6 steps): 10 s on 4 vCPUs (AMD EPYC).", "Our DFT code, PBEsol+U single point with band energies, 2 runs (4 atoms, 1,008 k-points, spin-polarised): 11 s (bands at 28 k-points) and 18 s (bands at 393 k-points) on 4 vCPUs (AMD EPYC).", "Our DFT code, PBEsol+U DFPT permittivity and Born charges with their ground state (4 atoms, 375 k-points, 576-point k-mesh for the field's response in a reduced basis, 1,440-point k-mesh for the sum of the electric susceptibility, spin-polarised): 80 s on 16 vCPUs (AMD EPYC).", "phonopy, phonon spectrum and thermal properties from given force constants (2 atoms): 2 s on 4 vCPUs (AMD EPYC).", "phonopy, phonon density of states from given force constants (2 atoms): 2 s on 4 vCPUs (Intel Xeon).", "Together these used 4.2 vCPU-hours."]}}